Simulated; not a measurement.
{"material": "Pm-3m CoAl(110) on R-3m PdCoO₂(01-12)", "family": "joints between two conductors", "design": {"substrate": "PdCoO2", "film": "CoAl", "fit": 1}, "method": "One abrupt interface between two stoichiometric slabs in vacuum, at 0 K, with the film strained to the substrate. Indices are on the axes of each space group's standard setting. Each crystal was relaxed beforehand in r²SCAN+rVV10 in VASP. The learned potential PET-MAD ranked its faces and endings, and with D3 chose the arrangement, and but for magnetic metals and some other magnets set the film's thinning and inner displacements and each slab's far face, which DFT holds as they are. r²SCAN+rVV10 in our DFT code (PAW, 480 eV, dipole correction) relaxed up to 6 Å on each side of the interface, and the same atoms of each slab alone, for up to three pairs of endings. The values are those of the pair with the highest work of separation less the cost of its two cuts, which is the potential's less what the bare slabs gain in DFT.", "check_against_measurements": {"summary": "The works were compared with published values for 30 pairs. The 6 pairs of solid elements, whose values rest on estimated surface energies, were 0.27 J/m² off (root mean square), but the 24 of a metal on a carbide, nitride or boride, mostly measured as liquid drops and then raised by 28% (the median by which the solid metals' calculated surface energies exceed their liquids' measured surface tensions), were 1.3 J/m² too high on average, and their differences hardly beat predicting none (1.15 against 1.26 J/m²). The work functions of 41 faces, nearly all of elements, were 0.31 eV off, and 0.11 eV too low on average. Works between other compounds, and the distance, are unchecked. About a fifth of the library was added after this comparison: most of its magnets, ordered alloys and semimetals, every crystal of over 24 atoms, and those with Pr, Nd or a noble gas.", "properties": {"work of separation": {"bar": "missed, with an error in a change of 1.18 J/m², against a bar of 0.45 and 1.44 for predicting no change", "least_change_taken_as_resolved": "1.45 J/m²"}, "contact potential": {"bar": "missed, with an error in a change of 0.41 eV, against a bar of 0.30 and 0.82 for predicting no change", "least_change_taken_as_resolved": "0.45 eV"}}}, "warnings": ["Nothing tests how far the two crystals would react in time, or whether this interface could be grown. Other faces, endings or oxygen contents can give very different values."], "substrate": {"formula": "PdCoO2", "space_group": "R-3m", "lattice_lengths_A": [2.817, 2.817, 17.74], "face": "(01-12)", "cells_in_the_ending": 1, "outer_planes_before_relaxing": "O, PdCo at 0.5 Å, O at 1.1 Å, O at 2.4 Å", "on_the_relaxed_bare_face": "each element's outermost atom lies at a depth of 0.0 Å for O, 0.5 Å for Co and 0.6 Å for Pd", "bare_work_function_eV": 5.07}, "film": {"formula": "CoAl", "space_group": "Pm-3m", "lattice_lengths_A": [2.817, 2.817, 2.817], "face": "(110)", "cells_in_the_ending": 1, "outer_planes_before_relaxing": "CoAl, CoAl at 2.0 Å", "on_the_relaxed_bare_face": "each element's outermost atom lies at a depth of 0.0 Å for Al and 0.2 Å for Co", "note": "The lattice lengths are the unstrained crystal's, and the bare levels the strained film's.", "bare_work_function_eV": 5.0}, "fit": "3 cells of CoAl(110) on 2 of PdCoO₂(01-12), with [001] along [2-1-10], in 34.6 Å² and 76 atoms; the film is strained by +2.6% and +0.0% in the plane and −0.1% along its normal", "values": {"work_of_separation_J_per_m2": 2.86, "shortest_distance_across_A": 1.92, "contact_potential_eV": -0.07}, "standard_errors": {}, "definitions": {"work_of_separation_J_per_m2": "The energy to part the interface into two relaxed slabs, with the film still strained.", "shortest_distance_across_A": "The shortest distance between an atom of the substrate and one of the film.", "contact_potential_eV": "The film's work function less the substrate's, on the bare faces that join."}, "search": ["the learned potential PET-MAD, with D3's dispersion, relaxed 32 placings, and has a work of separation of 3.05 J/m² for this one", "PdCoO₂ ends, before relaxing and in one cell of its face, in O, PdCo at 0.5 Å, O at 1.1 Å, O at 2.4 Å", "CoAl ends, before relaxing and in one cell of its face, in CoAl, CoAl at 2.0 Å"], "other_endings": [], "bonding": "shortest distance across 1.92 Å (Al–O, the film's atom first); contacts within 1.17 times their covalent radii and 0.7 Å of both atoms' shortest: Al–O 5.8 per nm² at 1.92–2.07 Å, Co–O 5.8 per nm² at 1.96–2.07 Å, Al–Co 5.8 per nm² at 2.40–2.81 Å, Co–Co 5.8 per nm² at 2.44–2.79 Å, Al–Pd 5.8 per nm² at 2.51–2.62 Å, Co–Pd 5.8 per nm² at 2.54–2.67 Å", "structure": {"cell_A": [[2.817, 0.0, 0.0], [0.0, 12.266, 0.0], [0.0, 0.0, 35.84]], "symbols": "O Co Pd O O Co Pd O O Co Pd O O Co Pd O O Co Pd O O Co Pd O O Co Pd O O Co Pd O O Co Pd O O Co Pd O Co Al Co Al Co Al Co Al Co Al Co Al Co Al Co Al Co Al Co Al Co Al Co Al Co Al Co Al Co Al Co Al Co Al Co Al", "substrate_atoms": 40, "positions_from_the_learned_potential_A": [[1.41, 2.37, 6.87], [0.0, 3.41, 7.41], [1.41, 0.48, 7.44], [1.41, 4.63, 7.85], [0.0, 3.05, 9.21], [1.41, 4.19, 9.71], [0.0, 1.12, 9.74], [0.0, 5.32, 10.25], [1.41, 3.7, 11.55], [0.0, 4.84, 12.08], [1.41, 1.77, 12.08], [1.41, 5.98, 12.61], [0.01, 4.36, 13.9], [1.43, 5.5, 14.43], [2.81, 2.42, 14.42], [2.8, 0.5, 15.0], [1.48, 4.98, 16.22], [2.78, 12.21, 16.85], [1.38, 3.07, 16.76], [1.37, 1.07, 17.5], [1.41, 8.5, 6.87], [0.0, 9.54, 7.41], [1.41, 6.62, 7.44], [1.41, 10.77, 7.85], [0.0, 9.18, 9.21], [1.41, 10.32, 9.71], [0.0, 7.25, 9.74], [0.0, 11.46, 10.25], [1.41, 9.83, 11.55], [0.0, 10.97, 12.08], [1.41, 7.91, 12.08], [1.41, 12.11, 12.61], [2.81, 10.49, 13.9], [1.39, 11.62, 14.44], [0.01, 8.55, 14.42], [0.02, 6.64, 14.98], [1.39, 11.11, 16.26], [0.09, 6.0, 16.87], [1.45, 9.15, 16.78], [1.43, 7.17, 17.52], [0.72, 10.34, 28.83], [2.13, 0.12, 28.97], [0.72, 0.12, 26.9], [2.13, 10.34, 26.94], [0.72, 10.34, 24.95], [2.13, 0.12, 24.96], [0.73, 0.12, 22.98], [2.14, 10.34, 22.97], [0.76, 10.34, 20.98], [2.17, 0.11, 21.02], [0.82, 0.06, 19.12], [2.24, 10.33, 18.93], [0.72, 6.25, 28.83], [2.13, 8.3, 28.97], [0.72, 8.29, 26.9], [2.13, 6.25, 26.94], [0.72, 6.25, 24.95], [2.13, 8.29, 24.96], [0.73, 8.3, 22.98], [2.11, 6.25, 22.99], [0.68, 6.26, 21.02], [2.16, 8.31, 21.02], [0.83, 8.34, 19.12], [2.01, 6.22, 19.09], [0.72, 2.16, 28.83], [2.13, 4.21, 28.97], [0.72, 4.21, 26.9], [2.13, 2.16, 26.94], [0.72, 2.16, 24.95], [2.13, 4.21, 24.96], [0.7, 4.21, 22.97], [2.12, 2.17, 22.97], [0.7, 2.16, 20.98], [2.07, 4.2, 20.97], [0.58, 4.25, 19.0], [2.06, 2.19, 18.99]], "relaxed_positions_A": [[1.41, 2.37, 6.87], [0.0, 3.41, 7.41], [1.41, 0.48, 7.44], [1.41, 4.63, 7.85], [0.0, 3.05, 9.21], [1.41, 4.19, 9.71], [0.0, 1.12, 9.74], [0.0, 5.32, 10.25], [1.41, 3.7, 11.55], [0.0, 4.84, 12.08], [1.41, 1.77, 12.08], [1.41, 5.98, 12.6], [0.01, 4.34, 13.89], [1.43, 5.49, 14.43], [2.8, 2.4, 14.42], [2.78, 0.49, 14.98], [1.47, 4.94, 16.22], [2.75, 12.18, 16.84], [1.37, 3.02, 16.75], [1.34, 1.05, 17.48], [1.41, 8.5, 6.87], [0.0, 9.54, 7.41], [1.41, 6.62, 7.44], [1.41, 10.77, 7.85], [0.0, 9.18, 9.21], [1.41, 10.32, 9.71], [0.0, 7.25, 9.74], [0.0, 11.46, 10.25], [1.41, 9.83, 11.55], [0.0, 10.97, 12.08], [1.41, 7.91, 12.08], [1.4, 12.11, 12.61], [2.79, 10.47, 13.9], [1.38, 11.61, 14.44], [-0.0, 8.53, 14.41], [0.02, 6.63, 14.98], [1.36, 11.08, 16.24], [0.09, 5.97, 16.86], [1.46, 9.11, 16.75], [1.44, 7.15, 17.51], [0.75, 10.36, 28.84], [2.15, 0.14, 28.98], [0.74, 0.14, 26.91], [2.15, 10.36, 26.95], [0.75, 10.36, 24.95], [2.15, 0.14, 24.96], [0.76, 0.14, 22.98], [2.17, 10.36, 22.97], [0.79, 10.36, 20.98], [2.2, 0.13, 21.02], [0.86, 0.08, 19.1], [2.28, 10.34, 18.92], [0.75, 6.28, 28.84], [2.15, 8.32, 28.98], [0.74, 8.32, 26.91], [2.15, 6.27, 26.95], [0.75, 6.27, 24.95], [2.15, 8.32, 24.96], [0.75, 8.32, 22.98], [2.14, 6.27, 22.99], [0.71, 6.27, 21.02], [2.19, 8.33, 21.0], [0.85, 8.35, 19.1], [2.05, 6.23, 19.09], [0.75, 2.19, 28.84], [2.15, 4.23, 28.98], [0.74, 4.23, 26.91], [2.15, 2.18, 26.95], [0.75, 2.18, 24.95], [2.15, 4.23, 24.96], [0.73, 4.23, 22.97], [2.15, 2.19, 22.97], [0.73, 2.18, 20.98], [2.1, 4.22, 20.97], [0.62, 4.25, 18.99], [2.1, 2.21, 19.01]], "largest_force_eV_per_A": 0.013}, "run_times": ["structure search with the learned potential PET-MAD and D3 (76 atoms): 115 s on 16 vCPUs (AMD EPYC).", "r²SCAN+rVV10 relaxation of a slab in our DFT code, 3 runs (36 to 76 atoms): 32 to 215 s each on 16 vCPUs (AMD EPYC, Intel Xeon).", "r²SCAN+rVV10 single point of a slab in our DFT code, 3 runs (36 to 76 atoms): 57 to 519 s each on 16 vCPUs (AMD EPYC, Intel Xeon)."]}